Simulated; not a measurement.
{"formula": "SrIrO3", "space_group": "C2/c", "property": "magnetic ground state among collinear orders", "method": {"name": "r²SCAN", "program": "dft", "known_error": "On oxides and halides that come out as metals without a U in our tests, it told rightly whether a magnet has a net moment or is an antiferromagnet in 25 of 44, and gave moments to 32 of 38 that have no magnetic order. Its competing phases and elements may have used any of our builds. Put on one zero, their energies agreed within 0.13 meV per atom in nine of ten, but about one magnetic run in fifty ended in another state."}, "notes": ["The values leave out spin–orbit coupling.", "A crystal with this formula and space group has been made, but this one began from another, predicted structure, and needn't have the same arrangement of atoms."], "structure": {"cell": {"a": 5.728, "b": 9.398, "c": 5.135, "beta": 102.54}, "sites": [["Sr", "4e", 0, 0.3334, 0.25], ["Ir", "4a", 0, 0, 0], ["O", "4e", 0, 0.8354, 0.25], ["O", "8f", 0.2479, 0.078, 0.3118]], "relaxed_in": "r²SCAN", "starting_structure": "a calculated one from the Alexandria database"}, "values": {"magnetic_order": "none", "kind_of_order_is_decided_in_this_method": true, "net_moment_μB_per_formula_unit": 0.0}, "ground_state": {"method": "r²SCAN", "program": "dft", "energy_above_hull_meV_per_atom": 79}, "notes_on_the_results": {"notes": ["The crystal lies 79 meV per atom above another structure of this formula, one built by analogy with a form of CaIrO₃, in space group Cmcm.", "No lower state came from starting with parallel or opposed spins."]}}